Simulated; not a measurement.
{"formula": "TiMn2As4", "space_group": "C2/m", "property": "plasma frequency and Fermi velocity", "method": {"name": "r²SCAN", "program": "The DFT code and BoltzTraP2 26.3.1", "known_error": "In our tests on 28 metals, its plasma frequencies missed the measured ones by 13% in the median and were mostly too high, most of all in the magnets Fe and FeSn, at 1.7 and 2.6 times the measured."}, "notes": ["BoltzTraP2 interpolated the bands from 1862 irreducible k-points. The sums over the Fermi surface are at 300 K, without spin–orbit coupling. The plasma frequency is Drude's, unscreened. All electrons are taken to have one mean free path λ, which isn't calculated. Correlations that make electrons heavier are left out.", "These are the figures of the magnetic order that is given, and can change much with that order.", "The remaining notes are on the crystal's structure and ground state.", "r²SCAN can give a metal moments that are too large, or that the real one lacks, and can choose the wrong order."], "structure": {"cell": {"a": 12.918, "b": 3.548, "c": 6.216, "beta": 114.17}, "sites": [["Ti", "2a", 0, 0, 0], ["Mn", "4i", 0.2476, 0, 0.2823], ["As", "4i", 0.1527, 0, 0.8328], ["As", "4i", 0.389, 0, 0.6941]], "relaxed_in": "r²SCAN", "starting_structure": "a calculated one from the Alexandria database"}, "values": {"plasma_frequency_eV": 2.8, "rms_fermi_velocity_1e5_m_per_s": 3.63, "resistivity_times_mean_free_path_1e-16_ohm_m2": 25.0, "lowest_plasma_frequency_eV": 1.35, "highest_plasma_frequency_eV": 3.36, "resistivity_times_mean_free_path_along_best_axis_1e-16_ohm_m2": 17.2, "resistivity_times_mean_free_path_along_worst_axis_1e-16_ohm_m2": 103}, "ground_state": {"method": "r²SCAN", "program": "dft", "energy_above_hull_meV_per_atom": 99, "magnetic_order": "antiferromagnetic"}, "notes_on_the_results": {"notes": ["The plasma frequency is 3.36 eV along b, 3.22 at 3° from a and 1.35 at 3° from the normal to the ab plane, with a root mean square of 2.80. On their own k-mesh, these sums have 0.42 states per eV and atom at the Fermi level.", "The resistivity times λ is 17.2 × 10⁻¹⁶ Ω m² along b, 19.2 at 3° from a and 103 at 3° from the normal to the ab plane, with a harmonic mean of 25.0."]}, "run_times": {"this_property": ["r²SCAN single point with band energies, 10 runs (14 atoms, 384 k-points, spin-polarised): from 33 s (bands at 111 k-points) to 2.4 min (bands at 320 k-points) on 16 vCPUs, summing to 11 min.", "BoltzTraP2, band interpolation and Boltzmann transport, 4 runs (14 atoms, 16 bands): from 4 s (111 irreducible k-points) to 16 s (1,862 irreducible k-points) on 4 vCPUs (Intel Xeon), summing to 29 s.", "Together these used 3.0 vCPU-hours."]}}